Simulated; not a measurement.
{"formula": "Hf2NiRuSb2", "space_group": "I-42d", "property": "effective masses", "method": {"name": "r²SCAN without spin–orbit coupling or phonons, as the bare bands' conductivity masses, averaged over each edge's carriers at 300 K", "program": "The DFT code and BoltzTraP2 26.3.1", "known_error": "We have no test on the edges of a gap that may lie between d levels, whose masses depend strongly on the functional."}, "notes": ["A carrier's mass is the harmonic mean over directions.", "The distance to the next band is the least at one k-point, among the states within 0.1 eV of the edge.", "Coordinates of k are in the reciprocal axes of the conventional cell."], "caution": "The crystal's structure or ground state is in some doubt; see the notes after the results.", "structure": {"cell": {"a": 6.184, "c": 12.343}, "sites": [["Hf", "8d", 0.2479, 0.25, 0.125], ["Ni", "4a", 0, 0, 0], ["Ru", "4b", 0, 0, 0.5], ["Sb", "8d", 0.7551, 0.25, 0.125]], "relaxed_in": "r²SCAN", "starting_structure": "a calculated one from the Open Quantum Materials Database"}, "values": {"electron_mass_mₑ": 0.74, "electron_masses_by_direction_mₑ": {"in the ab plane": 0.63, "along c": 1.2}, "electron_density_of_states_mass_mₑ": 1.1, "effective_density_of_conduction_states_at_300_K_per_cm3": 3.1e+19, "conduction_bottom_at": "near k = (0, 0, 0.78)", "distance_to_the_next_conduction_band_eV": 0.0, "hole_mass_mₑ": 0.67, "hole_masses_by_direction_mₑ": {"in the ab plane": 0.67, "along c": 0.66}, "hole_density_of_states_mass_mₑ": 0.62, "effective_density_of_valence_states_at_300_K_per_cm3": 1.2e+19, "valence_top_at": "Γ", "distance_to_the_next_valence_band_eV": 0.12}, "ground_state": {"method": "r²SCAN", "program": "dft", "energy_above_hull_meV_per_atom": 0, "magnetic_order": "none"}, "notes_on_the_results": {"notes": ["The remaining notes are on the crystal's structure and ground state.", "Without spin–orbit coupling, a narrow gap in r²SCAN of a compound of Sb, Te, Hg or Tl can be too wide as well as too narrow."]}, "run_times": {"this_property": ["r²SCAN single point with band energies, 2 runs (12 atoms, 5×5×5 k-mesh): 24 s (bands at 1 k-point) and 31 s (bands at 30 k-points) on 4 vCPUs (AMD EPYC).", "r²SCAN single point with band energies, 5 runs (12 atoms, 5×5×5 k-mesh): from 22 s (bands at 93 k-points) to 43 s (bands at 320 k-points) on 16 vCPUs (AMD EPYC), summing to 2.8 min.", "BoltzTraP2, band interpolation and Boltzmann transport (12 atoms, 6 bands, 483 irreducible k-points): 15 s on 4 vCPUs (AMD EPYC).", "Together these used 50 vCPU-minutes."]}}